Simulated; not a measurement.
{"formula": "TlInF3", "space_group": "I4/mmm", "property": "refractive index and optical absorption", "method": {"name": "r²SCAN by independent particles, moved to HSE06's gap, without excitons, local fields, phonons or spin–orbit coupling", "program": "dft", "known_error": "In our tests on 54 crystals with direct gaps over 1.2 eV, it missed the refractive index measured below the gap by 3% on average, while Abbe numbers were about a quarter too high, and absorption near the edge was often only half the measured."}, "notes": ["If p, d or f levels of Tl form a band edge, spin–orbit coupling mixes them, which can brighten a weak or forbidden transition, though not one that parity forbids.", "The onsets share the error of HSE06's gap. In our tests on 150 semiconductors to which it gave 1 to 4 eV, HSE06 missed the measured gap by 0.3 eV on average, and was up to about 1 eV too narrow in ionic ones.", "In our tests on five halides of Tl or Pb, HSE06's gap with the coupling was 0.4 to 1.0 eV narrower than the measured one.", "Coordinates of k are in the reciprocal axes of the conventional cell.", "The remaining notes are on the crystal's structure and ground state.", "Without spin–orbit coupling, the gap in r²SCAN of a halide of Tl or Pb is typically about 10% too narrow."], "caution": "Some of these results are doubtful; see the notes after them.", "values": {"refractive_index_at_long_wavelengths": 1.83, "electronic_permittivity": 3.34, "refractive_index_at_589_nm": 1.88, "refractive_index_at_589_nm_by_polarisation": {"across c": 1.84, "along c": 1.95}, "birefringence_at_long_wavelengths": 0.078, "birefringence_at_589_nm": 0.101, "abbe_number": 22, "onset_of_direct_absorption_at_1_per_μm_eV": 4.43, "onset_above_band_gap_eV": 0.78, "onset_of_direct_absorption_at_10_per_μm_eV": 4.47, "direct_absorption_at_589_nm_per_μm": 0, "efficiency_of_an_ideal_solar_cell_0.5_μm_thick_by_direct_absorption_percent": 0.0}, "structure": {"cell": {"a": 4.294, "c": 20.16}, "sites": [["Tl", "4e", 0, 0, 0.1826], ["In", "4e", 0, 0, 0.432], ["F", "4e", 0, 0, 0.3272], ["F", "8g", 0, 0.5, 0.0915]], "relaxed_in": "r²SCAN", "starting_structure": "a guess, made by putting other elements into another crystal's structure, and relaxing or resizing it with learned potentials"}, "ground_state": {"method": "r²SCAN", "program": "dft", "energy_above_hull_meV_per_atom": 0, "magnetic_order": "none"}, "notes_on_the_results": {"notes": ["Every transition is moved up by 0.65 eV, which makes the least direct gap 4.43 eV, as in HSE06. The band gap in HSE06 is 3.65 eV, and without phonons nothing is absorbed between the two.", "The transition across r²SCAN's least direct gap, at a point near k = (0.42, 0.01, 0), is weak: its Kane energy 2|p|²/m is 0.97 eV, as a mean over polarisations (0.00 across c and 2.9 along c). The first transition at that point whose mean Kane energy is 1 eV or more lies 1.01 eV higher. But absorption is strong just above that gap, so the transition across the least direct gap doesn't describe the edge.", "The polarisations' onsets lie close together: their spread, from where one reaches 1 per μm to where all do, is 0.03 eV.", "Up to 11 eV, the mean ε₂, smoothed by 0.1 eV, has 5 peaks, of which the lowest in energy and the most prominent are 2.7 at 4.7 eV, 5.6 at 6.3 eV, 3.1 at 7.1 eV and 3.7 at 8.9 eV.", "Spin–orbit coupling, which is left out, narrows the least direct gap by 0.17 eV, and may move the onsets by as much.", "The remaining notes are on the crystal's structure and ground state.", "Learned potentials relaxed some other structures of this formula and put them higher, and DFT didn't calculate them, so one may still be lower."]}, "run_times": {"this_property": ["HSE06 single point with band energies (10 atoms, 25 k-points, bands at 5 k-points): 10 s on 16 vCPUs (AMD EPYC).", "r²SCAN single point with independent-particle optics (10 atoms, 100 k-points, 50-point k-mesh for the optics, 84 bands, k·p interpolation between the k-points): 15 s on 4 vCPUs (AMD EPYC).", "r²SCAN single point with independent-particle optics (10 atoms, 100 k-points, 1 k-point for the optics, 21 empty bands): 6 s on 4 vCPUs (AMD EPYC).", "Together these used 4.1 vCPU-minutes."]}}